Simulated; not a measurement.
{"formula": "Ce2IrIn8", "space_group": "P4/mmm", "property": "Bader charges", "method": {"name": "r²SCAN, with Bader's analysis of the density", "program": "our DFT code", "known_error": "In our tests on over 100 crystals, our DFT code's and VASP's mean charges of an element differed by 0.01 e in the median, and by about 0.3 e at most, in perchlorates, where our DFT code's match a calculation with all the electrons."}, "notes": ["Sites are numbered by element in the order of the structure's list, and are given only where an element's atoms differ by 0.05 e or more.", "A Bader charge is not an oxidation state: in a salt it's usually smaller, and in an alloy it also counts how the atoms share the space.", "Our own script averages the atoms' charges, and gives any maximum of the density on a bond between two like atoms of a non-metal or metalloid to those atoms.", "Electrons between the atoms, as in an electride, count as an atom's unless the density has a maximum there.", "The values leave out spin–orbit coupling.", "The remaining notes are on the crystal's structure and ground state.", "r²SCAN leaves the 4f electron of trivalent Ce at the Fermi level, which can make an insulator a metal. A partly filled 4f shell has several states in r²SCAN, and a calculation can end in one that is up to 0.1 eV per atom above the lowest.", "r²SCAN can give a metal moments that are too large, or that the real one lacks, and can choose the wrong order."], "values": {"mean_charges_e": {"Ce": 1.22, "Ir": -1.37, "In": -0.13}, "charges_of_unlike_sites_e": {"In1": -0.39, "In2": -0.43, "In3": 0.14}, "mean_basin_volumes_Å3": {"Ce": 22.4, "Ir": 25.0, "In": 25.0}}, "structure": {"cell": {"a": 4.705, "c": 12.192}, "sites": [["Ce", "2g", 0, 0, 0.3063], ["Ir", "1a", 0, 0, 0], ["In", "2e", 0, 0.5, 0.5], ["In", "2h", 0.5, 0.5, 0.3057], ["In", "4i", 0, 0.5, 0.1204]], "relaxed_in": "r²SCAN", "starting_structure": "a measured one from the Crystallography Open Database"}, "ground_state": {"method": "r²SCAN", "program": "our DFT code", "energy_above_hull_meV_per_atom": 0, "magnetic_order": "antiferromagnetic"}, "run_times": {"this_property": ["Our DFT code, r²SCAN single point with Bader charges (22 atoms, 196 k-points, spin-polarised): 87 s on 16 vCPUs (AMD EPYC)."]}}